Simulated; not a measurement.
{"formula": "Sc2Ir3Zn", "space_group": "P-3m1", "property": "Mössbauer parameters", "of": {"nucleus": "193Ir"}, "method": {"name": "r²SCAN", "program": "dft", "known_error": "These runs use's own PAW data, which differ from the ground state's."}, "notes": ["Spin–orbit coupling is left out, which can move the gradients at and beside Ir. In our tests it moved some heavy elements' by next to nothing, and Bi's in Bi₂Se₃ by over half.", "The line was fitted to shifts from −2.26 to +0.26 mm/s, so one outside that range may be further off."], "values": {"sites": {"Ir1": {"isomer_shift_mm_per_s": 0.37, "quadrupole_splitting_mm_per_s": -1.16, "Vzz_1e21_V_per_m2": -7.54, "asymmetry": 0, "Vzz_axis": "along c (towards a neighbouring Zn)"}, "Ir2": {"isomer_shift_mm_per_s": 0.22, "quadrupole_splitting_mm_per_s": 1.72, "Vzz_1e21_V_per_m2": 11.1, "asymmetry": 0, "Vzz_axis": "along c (towards a neighbouring Sc)"}}, "mean_isomer_shift_mm_per_s": 0.27}, "structure": {"cell": {"a": 4.459, "c": 5.392}, "sites": [["Sc", "2d", "1/3", "2/3", 0.1796], ["Ir", "1a", 0, 0, 0], ["Ir", "2d", "1/3", "2/3", 0.67], ["Zn", "1b", 0, 0, 0.5]], "relaxed_in": "r²SCAN", "starting_structure": "a guess, made by putting other elements into another crystal's structure, and relaxing or resizing it with learned potentials"}, "ground_state": {"method": "r²SCAN", "program": "dft", "energy_above_hull_meV_per_atom": 13, "magnetic_order": "none"}, "notes_on_the_results": {"notes": ["The parameters are for atoms at rest. Velocities are for the γ ray of 73 keV. The splitting has the sign of eQVzz, for the ground level's tabulated quadrupole moment Q of +751 mb (Stone, IAEA, INDC(NDS)-0833, 2021). A site's number counts its element's sites in the structure's order.", "By Löwdin's projections in the DFT code, Ir1's d orbitals hold 8.20 electrons, and dxy + dx²−y² − (dxz + dyz)/2 − dz² is −0.03, with z along the axis of Vzz; Ir2's d orbitals hold 8.24 electrons, and dxy + dx²−y² − (dxz + dyz)/2 − dz² is +0.04, with z along the axis of Vzz. These counts move charge from anions to cations, so they compare only between sites with like neighbours, and to about 0.03 electron. A positive imbalance makes Vzz more positive, but uneven p orbitals, which aren't counted, often outweigh it.", "The isomer shift is against Ir metal, from the density at the nucleus by a straight line that is fitted to the measured shifts of 7 sites. So few sites make the known error itself unsure, and five of them are complex ions, which we calculated in salts of our own choice."]}, "run_times": {"this_property": ["r²SCAN single point with electric field gradients (6 atoms, 4,500 k-points): 48 s on 4 vCPUs (Intel Xeon).", "r²SCAN single point with electric field gradients on a coarser k-mesh as a check (6 atoms, 2,304 k-points): 51 s on 4 vCPUs (Intel Xeon).", "r²SCAN single point (6 atoms, 972 k-points): 15 s on 4 vCPUs (AMD EPYC).", "Together these used 7.6 vCPU-minutes."]}}